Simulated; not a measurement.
{"formula": "ScCu4ZnAl2", "space_group": "R-3m", "property": "electric field gradients and quadrupole couplings", "method": {"name": "r²SCAN", "program": "dft", "known_error": "In our tests on 74 crystals, 83 quadrupole couplings of various elements lay typically 10% from the measured ones, and within 25% four times in five, though small ones can be far off."}, "notes": ["The gradients are for atoms at rest. Vzz is the tensor's principal value of largest size. A coupling is the size of eQVzz/h, for the isotope's tabulated quadrupole moment Q (Stone, IAEA, INDC(NDS)-0833, 2021). A site's number counts its element's sites in the structure's order."], "caution": "Some of these results are doubtful; see the notes after them.", "values": {"sites": {"Sc": {"Vzz_1e21_V_per_m2": -1.77, "asymmetry": 0.0, "isotope": "45Sc", "quadrupole_coupling_size_MHz": 9.41, "highest_NQR_line_MHz": 2.02}, "Cu1": {"Vzz_1e21_V_per_m2": -0.3, "asymmetry": 0.0, "Vzz_axis": "along c (along its bonds to Al and Sc)", "isotope": "63Cu", "quadrupole_coupling_size_MHz": 1.59, "highest_NQR_line_MHz": 0.793}, "Cu2": {"Vzz_1e21_V_per_m2": 1.69, "asymmetry": 0.0, "Vzz_axis": "along c (towards a neighbouring Zn)", "isotope": "63Cu", "quadrupole_coupling_size_MHz": 8.99, "highest_NQR_line_MHz": 4.49}, "Zn": {"Vzz_1e21_V_per_m2": 0.07, "asymmetry": 0.0, "isotope": "67Zn", "quadrupole_coupling_size_MHz": 0.216, "highest_NQR_line_MHz": 0.065}, "Al": {"Vzz_1e21_V_per_m2": 1.73, "asymmetry": 0.0, "isotope": "27Al", "quadrupole_coupling_size_MHz": 6.12, "highest_NQR_line_MHz": 1.84}}}, "structure": {"cell": {"a": 4.183, "c": 22.126}, "sites": [["Sc", "3a", 0, 0, 0], ["Cu", "6c", 0, 0, 0.127], ["Cu", "6c", 0, 0, 0.3905], ["Zn", "3b", 0, 0, 0.5], ["Al", "6c", 0, 0, 0.2489]], "relaxed_in": "r²SCAN", "starting_structure": "a calculated one from the Alexandria database"}, "ground_state": {"method": "r²SCAN", "program": "dft", "energy_above_hull_meV_per_atom": 90, "magnetic_order": "none"}, "notes_on_the_results": {"notes": ["At Cu1, a coarser mesh of k-points changes the gradient by 17%.", "By Löwdin's projections, Cu1's d orbitals hold 9.75 electrons, and dxy + dx²−y² − (dxz + dyz)/2 − dz² is +0.01, with z along the axis of Vzz; Cu2's d orbitals hold 9.72 electrons, and dxy + dx²−y² − (dxz + dyz)/2 − dz² is −0.03, with z along the axis of Vzz. These counts move charge from anions to cations, so they compare only between sites with like neighbours, and to about 0.03 electron. A positive imbalance makes Vzz more positive, but uneven p orbitals, which aren't counted, often outweigh it.", "At Sc, Zn and Al, a coarser mesh of k-points may change the gradient by up to a quarter, or by 0.04 × 10²¹ V/m² where it is small."]}, "run_times": {"this_property": ["r²SCAN single point with electric field gradients (8 atoms, 4,000 k-points): 17 s on 16 vCPUs (AMD EPYC).", "r²SCAN single point with electric field gradients (8 atoms, 1,728 k-points): 19 s on 4 vCPUs (AMD EPYC).", "r²SCAN single point (8 atoms, 864 k-points): 15 s on 4 vCPUs (AMD EPYC).", "Together these used 6.8 vCPU-minutes."]}}